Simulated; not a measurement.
{"formula": "Zn2NiAsO6", "space_group": "C2/c", "property": "infrared spectrum", "method": {"name": "r²SCAN+U (U = 2.4 eV on Ni), from the harmonic vibrations at Γ and the Born charges, with those charges from Berry phases, and with the electronic permittivity in HSE06", "program": "dft", "known_error": "In our tests of r²SCAN on 200 measured infrared and Raman lines of 41 crystals, half of the frequencies were within 1.6% and nine in ten within 7%, soft ones worst, but no intensity was compared with a measurement; none of those tests was on a magnet."}, "notes": ["In our tests HSE06's electronic permittivity was 5% below the measured one in MnO, and 7 to 25% below PBEsol+U's in four oxides.", "By symmetry, the optical modes are 14Ag + 16Bg, seen in Raman spectra alone; and 13Au + 14Bu, seen in infrared spectra alone.", "Only a few kinds of bond are examined in naming a mode's motion, so it may also stretch others.", "The lines are at their harmonic, transverse frequencies. Stability away from Γ wasn't calculated. Intensities are areas, averaged over directions and for a mole of the formula as it's written. A relative one has the largest as 100, and is null where symmetry forbids the line. Brackets give the direction of the field that is absorbed. Only the main shares of the kinetic energy are given.", "The remaining notes are on the crystal's structure and ground state.", "In our tests on oxides, the gap in r²SCAN with a U missed measured ones by 0.5 eV on average, and was about as often too wide as too narrow.", "r²SCAN+U can choose the wrong magnetic order, or give one to a crystal that really has none."], "structure": {"cell": {"a": 9.446, "b": 8.492, "c": 5.14, "beta": 94.99}, "sites": [["Zn", "8f", 0.1855, 0.0987, 0.291], ["Ni", "4e", 0, 0.4162, 0.25], ["As", "4e", 0, 0.7582, 0.25], ["O", "8f", 0.0992, 0.2629, 0.0743], ["O", "8f", 0.1063, 0.4137, 0.6253], ["O", "8f", 0.1262, 0.1065, 0.6457]], "relaxed_in": "r²SCAN+U (U = 2.4 eV on Ni)", "starting_structure": "a calculated one from the Alexandria database"}, "values": {"infrared_active_lines": 27, "strongest_line_cm-1": 405, "its_intensity_km_per_mol": 1289, "total_intensity_km_per_mol": 6111, "highest_polar_longitudinal_frequency_cm-1": 788, "lines": [{"frequency_cm-1": 95, "symmetry": "Bg", "relative_intensity": null, "raman_active": true, "kinetic_energy": "Zn 74%"}, {"frequency_cm-1": 123, "symmetry": "Bu (⊥ b)", "relative_intensity": 0, "raman_active": false, "kinetic_energy": "Zn 68%, O 18%"}, {"frequency_cm-1": 128, "symmetry": "Ag", "relative_intensity": null, "raman_active": true, "kinetic_energy": "Zn 88%"}, {"frequency_cm-1": 137, "symmetry": "Bg", "relative_intensity": null, "raman_active": true, "kinetic_energy": "O 43%, As 31%, Zn 16%"}, {"frequency_cm-1": 149, "symmetry": "Bu (⊥ b)", "relative_intensity": 19, "raman_active": false, "kinetic_energy": "O 64%, Zn 29%"}, {"frequency_cm-1": 150, "symmetry": "Ag", "relative_intensity": null, "raman_active": true, "kinetic_energy": "Zn 78%, As 17%"}, {"frequency_cm-1": 151, "symmetry": "Au (∥ b)", "relative_intensity": 2, "raman_active": false, "kinetic_energy": "Zn 88%"}, {"frequency_cm-1": 158, "symmetry": "Bg", "relative_intensity": null, "raman_active": true, "kinetic_energy": "Zn 83%"}, {"frequency_cm-1": 167, "symmetry": "Bg", "relative_intensity": null, "raman_active": true, "kinetic_energy": "O 42%, Zn 31%, As 25%"}, {"frequency_cm-1": 174, "symmetry": "Ag", "relative_intensity": null, "raman_active": true, "kinetic_energy": "Zn 78%"}, {"frequency_cm-1": 175, "symmetry": "Bu (⊥ b)", "relative_intensity": 7, "raman_active": false, "kinetic_energy": "Zn 47%, Ni 31%, O 16%"}, {"frequency_cm-1": 194, "symmetry": "Au (∥ b)", "relative_intensity": 0, "raman_active": false, "kinetic_energy": "Zn 80%, O 17%"}, {"frequency_cm-1": 226, "symmetry": "Bg", "relative_intensity": null, "raman_active": true, "kinetic_energy": "Ni 65%, O 19%"}, {"frequency_cm-1": 228, "symmetry": "Bu (⊥ b)", "relative_intensity": 2, "raman_active": false, "kinetic_energy": "Ni 43%, Zn 33%, O 20%"}, {"frequency_cm-1": 236, "symmetry": "Au (∥ b)", "relative_intensity": 15, "raman_active": false, "kinetic_energy": "Zn 67%, O 16%"}, {"frequency_cm-1": 254, "symmetry": "Bg", "relative_intensity": null, "raman_active": true, "kinetic_energy": "Ni 39%, Zn 36%, As 17%"}, {"frequency_cm-1": 266, "symmetry": "Ag", "relative_intensity": null, "raman_active": true, "kinetic_energy": "O 57%, As 22%, Zn 17%"}, {"frequency_cm-1": 279, "symmetry": "Au (∥ b)", "relative_intensity": 5, "raman_active": false, "kinetic_energy": "O 77%"}, {"frequency_cm-1": 285, "symmetry": "Ag", "relative_intensity": null, "raman_active": true, "kinetic_energy": "O 53%, As 30%"}, {"frequency_cm-1": 294, "symmetry": "Bu (⊥ b)", "relative_intensity": 5, "raman_active": false, "kinetic_energy": "O 41%, As 40%"}, {"frequency_cm-1": 298, "symmetry": "Bg", "relative_intensity": null, "raman_active": true, "kinetic_energy": "O 58%, Zn 18%, As 17%"}, {"frequency_cm-1": 328, "symmetry": "Bg", "relative_intensity": null, "raman_active": true, "kinetic_energy": "O 35%, As 29%, Ni 26%"}, {"frequency_cm-1": 331, "symmetry": "Ag", "relative_intensity": null, "raman_active": true, "kinetic_energy": "Ni 60%, O 23%"}, {"frequency_cm-1": 333, "symmetry": "Bu (⊥ b)", "relative_intensity": 0, "raman_active": false, "kinetic_energy": "As 50%, O 22%"}, {"frequency_cm-1": 337, "symmetry": "Au (∥ b)", "relative_intensity": 2, "raman_active": false, "kinetic_energy": "O 64%, Ni 25%"}, {"frequency_cm-1": 354, "symmetry": "Bg", "relative_intensity": null, "raman_active": true, "kinetic_energy": "O 61%, As 20%"}, {"frequency_cm-1": 368, "symmetry": "Bu (⊥ b)", "relative_intensity": 1, "raman_active": false, "kinetic_energy": "O 51%, Ni 18%, As 16%"}, {"frequency_cm-1": 380, "symmetry": "Au (∥ b)", "relative_intensity": 15, "raman_active": false, "kinetic_energy": "As 43%, O 37%"}, {"frequency_cm-1": 405, "symmetry": "Bu (⊥ b)", "relative_intensity": 100, "raman_active": false, "kinetic_energy": "O 82%"}, {"frequency_cm-1": 407, "symmetry": "Ag", "relative_intensity": null, "raman_active": true, "kinetic_energy": "O 89%"}, {"frequency_cm-1": 438, "symmetry": "Bu (⊥ b)", "relative_intensity": 1, "raman_active": false, "kinetic_energy": "O 88%", "motion": "stretches Ni–O"}, {"frequency_cm-1": 457, "symmetry": "Bg", "relative_intensity": null, "raman_active": true, "kinetic_energy": "O 70%, As 23%", "motion": "stretches As–O"}, {"frequency_cm-1": 460, "symmetry": "Ag", "relative_intensity": null, "raman_active": true, "kinetic_energy": "O 96%"}, {"frequency_cm-1": 467, "symmetry": "Au (∥ b)", "relative_intensity": 0, "raman_active": false, "kinetic_energy": "O 99%", "motion": "stretches Ni–O"}, {"frequency_cm-1": 484, "symmetry": "Bg", "relative_intensity": null, "raman_active": true, "kinetic_energy": "O 98%", "motion": "stretches As–O"}, {"frequency_cm-1": 485, "symmetry": "Ag", "relative_intensity": null, "raman_active": true, "kinetic_energy": "O 83%"}, {"frequency_cm-1": 505, "symmetry": "Au (∥ b)", "relative_intensity": 54, "raman_active": false, "kinetic_energy": "O 85%"}, {"frequency_cm-1": 514, "symmetry": "Bg", "relative_intensity": null, "raman_active": true, "kinetic_energy": "O 83%"}, {"frequency_cm-1": 518, "symmetry": "Bu (⊥ b)", "relative_intensity": 49, "raman_active": false, "kinetic_energy": "O 91%"}, {"frequency_cm-1": 542, "symmetry": "Ag", "relative_intensity": null, "raman_active": true, "kinetic_energy": "O 92%", "motion": "stretches As–O"}, {"frequency_cm-1": 553, "symmetry": "Au (∥ b)", "relative_intensity": 57, "raman_active": false, "kinetic_energy": "O 82%, Ni 15%", "motion": "stretches Ni–O"}, {"frequency_cm-1": 562, "symmetry": "Bg", "relative_intensity": null, "raman_active": true, "kinetic_energy": "O 90%", "motion": "stretches Ni–O"}, {"frequency_cm-1": 562, "symmetry": "Bu (⊥ b)", "relative_intensity": 32, "raman_active": false, "kinetic_energy": "O 89%", "motion": "stretches As–O"}, {"frequency_cm-1": 587, "symmetry": "Ag", "relative_intensity": null, "raman_active": true, "kinetic_energy": "O 94%", "motion": "stretches As–O"}, {"frequency_cm-1": 592, "symmetry": "Au (∥ b)", "relative_intensity": 6, "raman_active": false, "kinetic_energy": "O 98%"}, {"frequency_cm-1": 595, "symmetry": "Au (∥ b)", "relative_intensity": 1, "raman_active": false, "kinetic_energy": "O 99%"}, {"frequency_cm-1": 608, "symmetry": "Bu (⊥ b)", "relative_intensity": 38, "raman_active": false, "kinetic_energy": "O 78%, Ni 18%", "motion": "stretches Ni–O"}, {"frequency_cm-1": 627, "symmetry": "Ag", "relative_intensity": null, "raman_active": true, "kinetic_energy": "O 91%", "motion": "stretches Ni–O"}, {"frequency_cm-1": 628, "symmetry": "Bg", "relative_intensity": null, "raman_active": true, "kinetic_energy": "O 89%", "motion": "stretches Ni–O"}, {"frequency_cm-1": 676, "symmetry": "Bg", "relative_intensity": null, "raman_active": true, "kinetic_energy": "O 92%", "motion": "stretches As–O"}, {"frequency_cm-1": 684, "symmetry": "Bu (⊥ b)", "relative_intensity": 9, "raman_active": false, "kinetic_energy": "O 95%"}, {"frequency_cm-1": 688, "symmetry": "Ag", "relative_intensity": null, "raman_active": true, "kinetic_energy": "O 96%"}, {"frequency_cm-1": 698, "symmetry": "Au (∥ b)", "relative_intensity": 9, "raman_active": false, "kinetic_energy": "O 97%"}, {"frequency_cm-1": 704, "symmetry": "Bg", "relative_intensity": null, "raman_active": true, "kinetic_energy": "O 95%", "motion": "stretches As–O"}, {"frequency_cm-1": 725, "symmetry": "Bu (⊥ b)", "relative_intensity": 19, "raman_active": false, "kinetic_energy": "O 94%", "motion": "stretches As–O"}, {"frequency_cm-1": 736, "symmetry": "Au (∥ b)", "relative_intensity": 23, "raman_active": false, "kinetic_energy": "O 95%", "motion": "stretches As–O"}, {"frequency_cm-1": 742, "symmetry": "Ag", "relative_intensity": null, "raman_active": true, "kinetic_energy": "O 97%", "motion": "stretches As–O"}]}, "ground_state": {"method": "r²SCAN+U", "program": "dft", "energy_above_hull_meV_per_atom": 18, "magnetic_order": "antiferromagnetic"}, "notes_on_the_results": {"notes": ["The Born charges, as means over directions and each element's atoms, are 2.40 for Zn, 2.04 for Ni, 4.57 for As and −1.90 for O. A line's dipole needn't follow from the mean Born charges, since their principal values run from 1.18 to 2.61 for Ni, from 3.14 to 5.53 for As and from −3.20 to −0.85 for O."]}, "run_times": {"this_property": ["r²SCAN+U finite-difference Γ-point phonons with their ground state (40 atoms, 60 k-points, spin-polarised): 15 min on 16 vCPUs (AMD EPYC).", "r²SCAN+U single point with Berry-phase polarisation, 31 runs (40 atoms, 160 k-points, spin-polarised): 50 s to 3.9 min each on 16 vCPUs (AMD EPYC), summing to 94 min.", "HSE06 single point (40 atoms, 24 k-points, spin-polarised): 17 min on 16 vCPUs (AMD EPYC).", "HSE06 DFPT permittivity and Born charges with their ground state (40 atoms, 24 k-points, further k-points of its own for the field's response, spin-polarised): 24 min on 32 vCPUs (AMD EPYC).", "Together these used 46 vCPU-hours."]}}